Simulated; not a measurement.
{"formula": "Ag3CuI4", "space_group": "I-42m", "property": "refractive index and optical absorption", "method": {"name": "r²SCAN+rVV10 by independent particles, moved to HSE06's gap, without excitons, local fields, phonons or spin–orbit coupling", "program": "dft", "known_error": "In our tests on 54 crystals with direct gaps over 1.2 eV, it missed the refractive index measured below the gap by 3% on average, while Abbe numbers were about a quarter too high, and absorption near the edge was often only half the measured."}, "notes": ["The onsets share the error of HSE06's gap. In our tests on 80 compounds of Cu or Ag, HSE06 missed the measured gap by 0.35 eV on average, and was usually too narrow.", "The remaining notes are on the crystal's structure and ground state.", "r²SCAN binds monovalent Cu in halides too weakly against divalent Cu and the metal, by 0.3 to 0.5 eV for each Cu atom in our tests against measurement. So it makes the real CuCl, CuBr and CuI unstable, and halides with less Cu too stable.", "r²SCAN+rVV10 puts Cu's and Ag's filled d levels too high, so such a compound's gap is typically 1 to 2 eV too narrow, and can close.", "With spin–orbit coupling a gap in r²SCAN+rVV10 is usually too narrow, so it needn't be nearer the real one than the gap without."], "caution": "Some of these results are doubtful; see the notes after them.", "structure": {"cell": {"a": 6.388, "c": 12.708}, "sites": [["Ag", "2a", 0, 0, 0], ["Ag", "4d", 0, 0.5, 0.25], ["Cu", "2b", 0, 0, 0.5], ["I", "8i", 0.2344, 0.2344, 0.382]], "relaxed_in": "r²SCAN+rVV10", "starting_structure": "a calculated one from the Alexandria database"}, "values": {"refractive_index_at_long_wavelengths": 2.19, "electronic_permittivity": 4.78, "refractive_index_at_589_nm": 2.32, "refractive_index_at_589_nm_by_polarisation": {"across c": 2.32, "along c": 2.31}, "birefringence_at_long_wavelengths": 0.004, "birefringence_at_589_nm": 0.006, "abbe_number": null, "onset_of_direct_absorption_at_1_per_μm_eV": 2.45, "onset_above_band_gap_eV": 0.02, "onset_of_direct_absorption_at_10_per_μm_eV": 3.92, "direct_absorption_at_589_nm_per_μm": 0, "efficiency_of_an_ideal_solar_cell_0.5_μm_thick_by_direct_absorption_percent": 13.1}, "ground_state": {"method": "r²SCAN+rVV10", "program": "dft", "energy_above_hull_meV_per_atom": 26, "magnetic_order": "none"}, "notes_on_the_results": {"notes": ["Every transition is moved up by 0.92 eV, which makes the least direct gap 2.43 eV, as in HSE06. That is also its band gap.", "The transition across r²SCAN+rVV10's least direct gap, at Γ, is allowed: its Kane energy 2|p|²/m is 4.65 eV, as a mean over polarisations (4.7 across c and 4.6 along c). That is summed over the 3 transitions within about 0.03 eV of the lowest.", "Up to 9 eV, the mean ε₂, smoothed by 0.1 eV, has a peak of 7.7 at 7.5 eV.", "The mean index rises by 0.1593 from 656 to 486 nm, for an Abbe number of 8.3, which doesn't count, since the crystal absorbs at or near those wavelengths.", "Sunlight (AM1.5G) offers 7.2 mA/cm² above the band gap of 2.43 eV, of which a film 500 nm thick on a mirror, with no reflection at its front, absorbs 6.7. With only the radiative loss of a perfect absorber with that gap, a film's efficiency would be 13.1%.", "Spin–orbit coupling, which is left out, narrows the least direct gap by 0.25 eV, and may move the onsets by as much."]}, "run_times": {"this_property": ["HSE06 single point with band energies (8 atoms, 32 k-points, bands at 1 k-point): 17 s on 16 vCPUs (Intel Xeon).", "r²SCAN+rVV10 single point with independent-particle optics (8 atoms, 75 k-points, 118 bands, k·p interpolation between the k-points): 51 s on 4 vCPUs (Intel Xeon).", "r²SCAN+rVV10 single point with independent-particle optics (8 atoms, 75 k-points, 1 k-point for the optics, 17 empty bands): 42 s on 4 vCPUs (Intel Xeon).", "Together these used 11 vCPU-minutes."]}}